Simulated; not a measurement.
{"formula": "PdAuIn2", "space_group": "P-3m1", "property": "surface energy and work function", "of": {"face": "(1 0 -1 1)", "termination": "half a plane of Pd, with In at 1.32 Å beneath it as cut"}, "method": {"name": "r²SCAN on a slab", "program": "dft", "known_error": "In our r²SCAN tests, work functions were 0.2 eV too low on average and up to 0.7 (37 faces of 16 crystals), and five elements' mean surface energies within 21% of measurement; compounds' are untested."}, "notes": ["The surface stress is rough: in our test on one face of a metal, it went from 0.8 to 1.9 N/m with the mesh and the thickness.", "The cut leaves half of one plane on each side, and a face that ends in a whole plane can have very different values.", "The cut breaks 10.7 Pd–In (2.76 Å), 7.2 Au–In (2.85 Å) and 3.6 Pd–Au (2.74 Å) bonds per nm², for the two new faces together.", "The slab is bare and stoichiometric. A learned potential (PET-OMat) chose its cut and starting positions, from which r²SCAN relaxed it. A reconstruction may have been missed, and no other thickness was tried.", "The values leave out spin–orbit coupling."], "structure": {"cell": {"a": 4.233, "c": 5.484}, "sites": [["Pd", "1a", 0, 0, 0], ["Au", "1b", 0, 0, 0.5], ["In", "2d", "1/3", "2/3", 0.2332]], "relaxed_in": "r²SCAN", "starting_structure": "a calculated one, made by putting other elements into a structure from the Materials Project or the Crystallography Open Database and relaxing it with the learned potential PET-OMat", "slab": {"atoms": 40, "thickness_A": 15.2, "surface_cell": {"a": 6.93, "b": 8.47, "gamma": 107.8}}}, "values": {"surface_energy_J_per_m2": 0.92, "work_function_eV": 4.22, "tensile_surface_stress_averaged_over_directions_N_per_m": 0.4, "outer_atoms_move_out_from_slab_middle_A": {"Pd": -0.3}}, "ground_state": {"method": "r²SCAN", "program": "dft", "energy_above_hull_meV_per_atom": 14, "magnetic_order": "none"}, "notes_on_the_results": {"notes": ["Another cut of this face gives 0.93 J/m², as the mean of its two sides."]}, "run_times": {"this_property": ["The learned potential PET-OMat, first guess at the structure, which DFT may not use (4 atoms): 10 s on 4 vCPUs (Intel Xeon).", "The learned potential PET-OMat, screening and relaxations of candidate slabs, 3 runs (at most 112 atoms): from 27 s (1 face) to 1.9 min (12 faces) on 16 vCPUs, summing to 2.8 min.", "r²SCAN relaxation in a fixed cell, 5 runs (cell with vacuum): from 14 s (12 atoms, 81 k-points, 4 steps) to 3.6 min (40 atoms, 30 k-points, 5 steps) on 16 vCPUs, summing to 5.3 min.", "r²SCAN single point, 6 runs: from 33 s (24 atoms, 104 k-points, cell with vacuum) to 2.7 min (40 atoms, 56 k-points, cell with vacuum) on 16 vCPUs, summing to 7.3 min.", "r²SCAN single point, 4 runs: from 26 s (4 atoms, 2,028 k-points) to 1.8 min (4 atoms, 2,340 k-points) on 4 vCPUs (Intel Xeon), summing to 4.8 min.", "Together these used 4.4 vCPU-hours.", "These runs were for 5 cuts of its faces together."]}}